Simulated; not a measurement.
{"formula": "CrBrF6", "space_group": "P2_1", "property": "relaxed structure and formation energy", "method": {"name": "r²SCAN+rVV10", "program": "dft", "known_error": "On layered crystals in our tests, it missed measured formation enthalpies by 0.08 eV per atom and volumes by 1.9% on average; but in 131 F-rich crystals, r²SCAN+rVV10, mostly without a U, made every volume smaller than the measured one, by 6% on average. Its competing phases and elements may have used any of our builds. Put on one zero, their energies agreed within 0.13 meV per atom in nine of ten, but about one magnetic run in fifty ended in another state."}, "notes": ["The hull is built from a list of measured and predicted phases of these elements, in the same method. Most of those were relaxed by a learned potential and then loosely by DFT, which in a few left the potential's cell as it was.", "In our tests the cohesive energies of 22 transition metals missed by 0.4 eV per atom on average, and a compound carries its elements' errors in proportion.", "A label such as F1 counts that element's sites, in the structure's order.", "Without a U, the gap in r²SCAN+rVV10 of a compound with moments on an open d shell can be several times too narrow.", "r²SCAN+rVV10 can choose the wrong magnetic order, or give one to a crystal that really has none."], "caution": "Some of these results are doubtful; see the notes after them.", "structure": {"cell": {"a": 4.646, "b": 4.622, "c": 10.786, "beta": 96.26}, "sites": [["Cr", "2a", 0.2325, 0, 0.4365], ["Br", "2a", 0.2382, 0.5394, 0.1845], ["F", "2a", -0.012, 0.2851, 0.6901], ["F", "2a", 0.1203, 0.809, 0.0739], ["F", "2a", 0.0656, 0.7819, 0.5624], ["F", "2a", 0.4249, 0.3572, 0.0735], ["F", "2a", 0.3968, 0.2001, 0.3083], ["F", "2a", 0.4653, 0.2194, 0.5608]], "relaxed_in": "r²SCAN+rVV10", "before_relaxation": {"source": "a guess, made by putting other elements into another crystal's structure, and relaxing or resizing it with learned potentials", "space_group": "P2_1", "cell": {"a": 4.712, "b": 4.689, "c": 12.089, "beta": 100.92}, "sites": [["Cr", "2a", 0.2211, 0, 0.4437], ["Br", "2a", 0.171, 0.5356, 0.214], ["F", "2a", 0.0198, 0.2832, 0.6688], ["F", "2a", 0.0261, 0.7989, 0.1138], ["F", "2a", 0.0744, 0.7819, 0.5566], ["F", "2a", 0.3267, 0.3521, 0.1119], ["F", "2a", 0.3559, 0.1962, 0.3271], ["F", "2a", 0.4806, 0.2191, 0.5546]]}}, "values": {"formation_energy_eV_per_atom": -2.026, "energy_above_hull_meV_per_atom": 20, "cohesive_energy_eV_per_atom": 3.34, "band_gap_eV": 2.86, "gap_is_direct": true, "least_direct_gap_eV": 2.86, "density_g_per_cm3": 3.55, "volume_Å3_per_atom": 14.39, "magnetic_order": "antiferromagnetic", "kind_of_order_is_decided_in_this_method": true, "net_moment_μB_per_formula_unit": 0.0, "dimensions_of_bonding": 2, "is_polar": true, "nearest_neighbours_Å": {"Br–F": 1.77, "Cr–F": 1.89}, "neighbours": {"Cr": "6 F at 1.89 to 1.92 Å [CrF₆ octahedron]", "Br": "4 F (2 at 1.77, 1 at 2.13 and 1 at 2.14 Å, the nearest two 91° apart)", "F1 and F5": "1 Cr at 1.89 to 1.90 Å and 1 Br at 2.13 to 2.14 Å (Cr–F–Br 118 to 133°)", "F2 and F4": "1 Br at 1.77 Å", "F3 and F6": "2 Cr at 1.90 to 1.92 Å (136 to 137° apart)"}, "shortest_distances_of_other_pairs_Å": {"Cr–Cr": 3.54}, "lowest_mixture_of_other_formulas": [{"formula": "BrF3", "space_group": "Cmc2_1", "share_of_atoms": 0.5, "formation_energy_eV_per_atom": -0.96, "structure_is_from": "the Materials Project"}, {"formula": "CrF3", "space_group": "R-3c", "share_of_atoms": 0.5, "formation_energy_eV_per_atom": -3.133, "structure_is_from": "the Materials Project"}], "energy_above_that_mixture_meV_per_atom": 20}, "notes_on_the_results": {"notes": ["DFT reaches this structure both by itself and after a learned potential has taken the relaxation's first steps. No distortion of lower symmetry was looked for, except any that an order of spins or orbitals brings, so the crystal may be unstable against one.", "The crystal's relaxation moved far from the starting structure.", "Through its 6 F, Cr shares corners with 4 Cr (Cr–F–Cr 136 to 137°) and 2 Br. Through its 4 F, Br shares corners with 2 Cr.", "The strongest bonds, judged by their lengths, form layers, and the shortest contact between those is F–F at 2.79 Å.", "The formation energy is relative to antiferromagnetic bcc Cr, solid Br₂ and F₂ molecules.", "The band gap is direct, at the zone-boundary point k = (0.5, 0, 0). The valence bands are as high at the zone-boundary point k = (0, 0.5, 0.5), to within 0.01 eV. Here k is in the reciprocal axes of the conventional cell."]}, "run_times": {"relaxation_and_ground_state": ["The learned potential PET-OMat, first guess at the structure, which DFT may not use (16 atoms): 8 s on 4 vCPUs (AMD EPYC).", "r²SCAN+rVV10 single point, 19 runs (spin-polarised): from 4 s (16 atoms, 40 k-points, light settings) to 65 s (32 atoms, 56 k-points, light settings) on 16 vCPUs, summing to 4.6 min.", "r²SCAN+rVV10 single point, 4 runs (16 atoms): from 10 s (40 k-points, light settings) to 43 s (40 k-points, spin-polarised) on 4 vCPUs (Intel Xeon), summing to 1.7 min.", "r²SCAN+rVV10 relaxation, 9 runs (16 atoms, spin-polarised): from 5 s (32 k-points, 2 steps) to 83 s (40 k-points, 12 steps) on 16 vCPUs, summing to 4.3 min.", "r²SCAN+rVV10 single point with band energies, 2 runs (16 atoms, 168 k-points, spin-polarised): 19 s (bands at 76 k-points) and 66 s (bands at 171 k-points) on 16 vCPUs.", "Together these used 2.9 vCPU-hours."]}}